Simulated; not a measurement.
{"formula": "LaN", "space_group": "Fm-3m", "property": "relaxed structure and ground state", "method": {"name": "AM05", "program": "VASP 6.6.1", "in_general": "The crystal is relaxed with density functional theory in VASP, a plane-wave PAW code, using AM05, a GGA functional, with spin. DFT starts from a learned potential's guess (PET-MAD or PET-OMat) where that lies near the starting structure, and from the starting structure too where the guess goes far. A few collinear magnetic orders are tried wherever a moment survives, and the relaxation keeps the starting symmetry unless such an order lowers it. All this is at 0 K, for perfectly ordered crystals, without zero-point energy, spin–orbit coupling, a Hubbard U or long-range dispersion forces. VASP gives the energies, forces and stresses, and our own optimiser moves the atoms and the cell, with the stress corrected for the finite cutoff.", "caveats": ["H₂ and N₂ may have been run in smaller boxes in this functional, which moves their energies by about 4 and 3 meV per atom."]}, "values": {"volume_Å3_per_atom": 18.13, "density_g_per_cm3": 7.0, "formation_energy_eV_per_atom": -1.275, "band_gap_eV": 0.0, "magnetic_order": "none"}, "structure": {"cell": {"a": 5.254}, "sites": [["La", "4a", 0, 0, 0], ["N", "4b", 0.5, 0.5, 0.5]], "relaxed_in": "AM05", "starting_structure": "a measured one from the Crystallography Open Database", "before_relaxation": {"space_group": "Fm-3m", "cell": {"a": 5.29}, "sites": [["La", "4a", 0, 0, 0], ["N", "4b", 0.5, 0.5, 0.5]]}}, "measured": ["Measured at an unlisted temperature: a = 5.290 Å (Monatshefte für Chemie 111, 1185, 1980; COD 1537959). The relaxed volume is 2.0% smaller."], "notes_on_the_results": {"notes": ["Relaxed LaN: space group Fm-3m, 2 atoms in the primitive cell, 18.13 Å³ per atom, 7.00 g/cm³", "Neighbours: La has 6 N at 2.63 Å and 12 La at 3.72 Å [LaN₆ octahedron]. N has 6 La at 2.63 Å.", "Formation energy: −1.275 eV per atom, from double hcp La (space group P6_3/mmc) and N₂ molecules.", "Magnetism: no moments. No lower state came from starting with parallel spins.", "Band gap (AM05): none, as the valence and conduction bands overlap, by at least 0.18 eV. The density of states at the Fermi level, averaged over about 0.1 eV, is 0.11 per eV per atom."]}, "run_times": {"this_calculation": ["VASP, AM05 single point, 3 runs (2 atoms, light settings): from 9 s (10×10×10 k-mesh) to 12 s (10×10×10 k-mesh, spin-polarised) on 16 vCPUs, summing to 31 s.", "The learned potential PET-OMat, finite-difference Hessian to precondition DFT's relaxation, 2 runs (2 atoms): 8 s each on 4 vCPUs (Intel Xeon).", "VASP, AM05 relaxation, 2 runs (2 atoms, 3 steps): 43 s (11×11×11 k-mesh) and 50 s (14×14×14 k-mesh) on 16 vCPUs (AMD EPYC).", "VASP, AM05 single point with band energies (2 atoms, 11×11×11 k-mesh, bands at 483 k-points): 40 s on 16 vCPUs (AMD EPYC).", "Together these used 45 vCPU-minutes."]}}